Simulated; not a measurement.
{"formula": "Ba2Bi", "space_group": "I4/mmm", "property": "surface energy and work function", "of": {"face": "(1 1 0)", "termination": "half a plane of Ba, with BaBi at 1.86 Å beneath it as cut"}, "method": {"name": "r²SCAN+rVV10 on a slab", "program": "dft"}, "notes": ["The cut leaves half of one plane on each side, and a face that ends in a whole plane can have very different values.", "The cut breaks 14.0 Ba–Ba (3.72 to 4.60 Å) and 11.2 Ba–Bi (3.69 to 3.82 Å) bonds per nm², for the two new faces together.", "The slab is bare and stoichiometric. A learned potential (PET-OMat) chose its cut and starting positions, from which r²SCAN+rVV10 relaxed it.", "The values leave out spin–orbit coupling."], "caution": "Some of these results are doubtful; see the notes after them.", "values": {"surface_energy_J_per_m2": null, "work_function_eV": null}, "structure": {"cell": {"a": 5.266, "c": 19.185}, "sites": [["Ba", "4c", 0, 0.5, 0], ["Ba", "4e", 0, 0, 0.1796], ["Bi", "4e", 0, 0, 0.3656]], "relaxed_in": "r²SCAN+rVV10", "starting_structure": "a calculated one from the Materials Project", "slab": {"atoms": 24, "thickness_A": 14.9, "surface_cell": {"a": 7.45, "b": 10.29, "gamma": 111.2}}}, "ground_state": {"method": "r²SCAN+rVV10", "program": "dft", "energy_above_hull_meV_per_atom": 20, "magnetic_order": "none"}, "notes_on_the_results": {"notes": ["More than 3.5 Å below the face, neighbouring atoms move 0.6 Å against each other as the slab relaxes, so it may no longer be a piece of this crystal. So its figures are unreliable, and none is given as a value."], "on_the_method": {"known_error": "None applies, since it gives no value."}}, "run_times": {"this_property": ["The learned potential PET-OMat, first guess at the structure, which DFT may not use (6 atoms): 8 s on 4 vCPUs (Intel Xeon).", "The learned potential PET-OMat, screening and relaxations of candidate slabs, 3 runs (at most 112 atoms): from 24 s (1 face) to 2.5 min (12 faces) on 16 vCPUs, summing to 3.5 min.", "r²SCAN+rVV10 relaxation in a fixed cell, 4 runs (cell with vacuum): from 14 s (12 atoms, 49 k-points, 4 steps) to 2.0 min (24 atoms, 25 k-points, 7 steps) on 16 vCPUs (AMD EPYC), summing to 4.9 min.", "r²SCAN+rVV10 single point, 6 runs: from 13 s (12 atoms, 121 k-points, cell with vacuum) to 1.7 min (18 atoms, 66 k-points, cell with vacuum) on 16 vCPUs (AMD EPYC), summing to 4.6 min.", "r²SCAN+rVV10 single point, 2 runs (6 atoms): 28 s (847 k-points) and 36 s (1,152 k-points) on 4 vCPUs (AMD EPYC).", "Together these used 3.5 vCPU-hours.", "These runs were for 4 cuts of its faces together."]}}